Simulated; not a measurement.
{"formula": "KNiAsO4", "space_group": "R-3", "property": "effective masses", "method": {"name": "r²SCAN+U without spin–orbit coupling or phonons, as the bare bands' conductivity masses, averaged over each edge's carriers at 300 K", "program": "The DFT code and BoltzTraP2 26.3.1"}, "notes": ["A carrier's mass is the harmonic mean over directions.", "The distance to the next band is the least at one k-point, among the states within 0.1 eV of the edge.", "The masses are averaged over magnetic domains.", "The moments are held in their order, which a real crystal may have lost at 300 K. Another order, even of nearly the same energy, can halve or double a heavy mass.", "Values are capped at 50 mₑ. A heavier mass is only rough, and the interpolation's noise can make it far too light.", "These masses can depend strongly on the U, and with the same U two codes differed by a quarter in one of our tests. Real carriers in such a crystal may hop as small polarons, which are left out.", "The remaining notes are on the crystal's structure and ground state.", "In our tests on oxides of divalent Mn or Ni, the gap in r²SCAN with a U was mostly too narrow, by up to 1.8 eV.", "r²SCAN+U can choose the wrong magnetic order, or give one to a crystal that really has none."], "caution": "Some of these results are doubtful; see the notes after them.", "structure": {"cell": {"a": 4.993, "c": 28.644}, "sites": [["K", "6c", 0, 0, 0.2112], ["Ni", "6c", 0, 0, 0.3347], ["As", "6c", 0, 0, 0.0606], ["O", "6c", 0, 0, 0.1189], ["O", "18f", 0.0052, 0.3441, 0.6249]], "relaxed_in": "r²SCAN+U (U = 2.4 eV on Ni)", "starting_structure": "a calculated one from the Materials Project"}, "values": {"electron_mass_mₑ": 0.47, "electron_masses_by_direction_mₑ": {"in the ab plane": 0.44, "along c": 0.56}, "electron_density_of_states_mass_mₑ": 0.46, "effective_density_of_conduction_states_at_300_K_per_cm3": 7.9e+18, "distance_to_the_next_conduction_band_of_its_spin_eV": 0.5, "hole_mass_mₑ": 12, "hole_masses_by_direction_mₑ": {"in the ab plane": 8.2, "along c": "over 50"}, "hole_density_of_states_mass_mₑ": 12, "effective_density_of_valence_states_at_300_K_per_cm3": 1.1e+21, "distance_to_the_next_valence_band_of_its_spin_eV": 0.0}, "ground_state": {"method": "r²SCAN+U", "program": "dft", "energy_above_hull_meV_per_atom": 0, "magnetic_order": "antiferromagnetic"}, "notes_on_the_results": {"notes": ["Holes: 8.15 mₑ in the ab plane and 210 along c, with a harmonic mean of 12.0. Their density-of-states mass, with all bands and valleys, is 12.5 mₑ. At the edge's own wavevector, the next band of its spin lies 0.16 eV lower. Among the states within 0.1 eV of the edge, that vertical distance falls to zero.", "The magnetic cell is twice as large as the crystal's primitive cell. That folds the bands, so the next band can be the same one, brought from another wavevector."], "on_the_method": {"known_error": "We have no test on magnets or on bands as narrow as its holes', whose masses depend strongly on the functional and the U, and whose real carriers often hop as small polarons."}}, "run_times": {"this_property": ["r²SCAN+U single point with band energies, 6 runs (28 atoms, 128 k-points, spin-polarised): from 38 s (bands at 1 k-point) to 1.7 min (bands at 297 k-points) on 16 vCPUs (AMD EPYC), summing to 8.2 min.", "BoltzTraP2, band interpolation and Boltzmann transport (28 atoms, 14 bands, 594 irreducible k-points): 10 s on 4 vCPUs (AMD EPYC).", "Together these used 2.2 vCPU-hours."]}}